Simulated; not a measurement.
{"formula": "La3SeS2", "space_group": "P-3m1", "property": "relaxed structure and formation energy", "method": {"name": "r²SCAN+rVV10", "program": "dft", "known_error": "On compounds with a large volume per atom in our tests, it missed measured formation enthalpies by 0.06 eV per atom and volumes by 1.7% on average. Its competing phases and elements may have used one too. Put on one zero, their energies agreed within 0.13 meV per atom in nine of ten, but about one magnetic run in fifty ended in another state."}, "notes": ["A learned potential took the relaxation's first steps, and DFT finished it. No distortion of lower symmetry was looked for, except any that an order of spins or orbitals brings, so the crystal may be unstable against one.", "The hull is built from a list of measured and predicted phases of these elements, in the same method. Most of those were relaxed by a learned potential and then loosely by DFT, which in a few left the potential's cell as it was.", "The states at the Fermi level are averaged over about 0.1 eV.", "A label such as La1 counts that element's sites, in the structure's order.", "The formation energy is relative to double hcp La, trigonal Se and orthorhombic S₈.", "Our list of phases has no other structure of this formula, so none was compared."], "structure": {"cell": {"a": 4.202, "c": 10.265}, "sites": [["La", "1a", 0, 0, 0], ["La", "2d", "1/3", "2/3", 0.3214], ["Se", "1b", 0, 0, 0.5], ["S", "2d", "1/3", "2/3", 0.8377]], "relaxed_in": "r²SCAN+rVV10", "before_relaxation": {"source": "a calculated one from the Open Quantum Materials Database", "space_group": "P-3m1", "cell": {"a": 4.199, "c": 10.322}, "sites": [["La", "1a", 0, 0, 0], ["La", "2d", "1/3", "2/3", 0.3219], ["Se", "1b", 0, 0, 0.5], ["S", "2d", "1/3", "2/3", 0.8384]]}}, "values": {"formation_energy_eV_per_atom": -2.401, "energy_above_hull_meV_per_atom": 3, "cohesive_energy_eV_per_atom": 5.99, "band_gap_eV": 0.0, "states_at_fermi_level_per_eV_per_atom": 0.58, "unenhanced_sommerfeld_coefficient_mJ_per_K2_per_mol_of_atoms": 1.36, "density_g_per_cm3": 5.92, "volume_Å3_per_atom": 26.16, "magnetic_order": "none", "dimensions_of_bonding": 3, "is_polar": false, "nearest_neighbours_Å": {"La–S": 2.92, "La–Se": 3.04}, "neighbours": {"La1": "6 S at 2.94 Å [LaS₆ octahedron]", "La2": "3 S at 2.92 Å and 3 Se at 3.04 Å [LaS₃Se₃ octahedron]", "Se": "6 La at 3.04 Å", "S": "6 La (3 at 2.92 and 3 at 2.94 Å)"}, "lowest_mixture_of_other_formulas": [{"formula": "La2SeS", "space_group": "R-3m", "share_of_atoms": 0.667, "formation_energy_eV_per_atom": -2.372, "structure_is_from": "Alexandria"}, {"formula": "LaS", "space_group": "Fm-3m", "share_of_atoms": 0.333, "formation_energy_eV_per_atom": -2.466, "structure_is_from": "the Materials Project"}], "energy_above_that_mixture_meV_per_atom": 3}, "notes_on_the_results": {"notes": ["Through its 6 S, La1 shares edges with 12 La, and corners with 6 La (La–S–La 179°). Through its 3 Se and 3 S, La2 shares edges with 12 La, and corners with 6 La (La–S/Se–La 179 to 180°).", "The relaxed crystal is itself among the listed phases, one from OQMD.", "No lower state came from starting with parallel spins."]}, "run_times": {"relaxation_and_ground_state": ["The learned potential PET-MAD, first guess at the structure, which DFT may not use (6 atoms): 16 s on 4 vCPUs (AMD EPYC).", "r²SCAN+rVV10 single point, 5 runs (6 atoms): from 8 s (243 k-points, light settings) to 15 s (576 k-points) on 4 vCPUs (AMD EPYC), summing to 55 s.", "r²SCAN+rVV10 relaxation, 2 runs (6 atoms, 4 steps): 9 s (243 k-points) and 11 s (576 k-points) on 16 vCPUs (AMD EPYC).", "r²SCAN+rVV10 single point with band energies (6 atoms, 400 k-points, bands at 192 k-points): 12 s on 16 vCPUs (AMD EPYC).", "Together these used 13 vCPU-minutes."]}}